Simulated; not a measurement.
{"formula": "BaGa2Si2O8", "space_group": "C2/c", "property": "point defect", "of": {"defect": "K on Ba's site"}, "method": {"name": "HSE06 supercell at one k-point, with the atoms held where r²SCAN left them after a search in PBEsol, and corrected for its size", "program": "VASP 6.6.1, with our DFT code for the band gap and the permittivities, and pydefect 0.10.1 for the correction", "known_error": "Only two deep acceptors' levels were checked, which were 0.06 and 0.13 eV deeper than measured; it binds localised holes less deeply than our study in r²SCAN, by up to 2 eV in the widest gaps."}, "notes": ["Charges from +1 to −1 were calculated, in a supercell of 104 atoms whose images lie 12.0 Å apart. There, at one mean-value k-point, away from Γ, VASP relaxed ten defect structures with PBEsol, and then, with r²SCAN, the best at each charge that the defect held. A relaxation stops, often at its first step in the second functional, once it is predicted to gain under 4 meV more in the first or 8 meV in the second, and that gain is counted. One that runs out of steps may have up to 50 meV left. The size correction (after Kumagai and Oba) uses a static permittivity of 6.3 to 9.7 by axis.", "Only the nearest neighbours are listed, so longer bonds may be left out.", "The remaining notes are on the crystal's structure and ground state.", "A real form can lie above another if it is made at high pressure or temperature. DFT can also misrank two forms, as r²SCAN puts rutile above anatase, and hcp Co above bcc.", "The gap in r²SCAN is typically 20 to 30% too narrow, by our tests."], "caution": "Some of these results are doubtful; see the notes after them.", "values": {"host_band_gap_eV": 6.0, "stable_charges": [0, -1], "further_charges_may_be_stable": true, "transition_levels": [{"charges": "0/-1", "above_valence_band_eV": 0.66, "below_conduction_band_eV": 5.33}]}, "structure": {"cell": {"a": 13.497, "b": 13.243, "c": 8.75, "beta": 100.86}, "sites": [["Ba", "8f", 0.1861, 0.2499, 0.2157], ["Ga", "8f", 0.0762, 0.1239, 0.534], ["Ga", "8f", 0.1301, 0.434, 0.886], ["Si", "8f", 0.0766, 0.3621, 0.5204], ["Si", "8f", 0.1444, 0.0706, 0.9046], ["O", "8f", 0.0447, 0.3676, 0.9917], ["O", "8f", 0.0604, 0.1172, 0.9967], ["O", "8f", 0.1072, 0.2496, 0.4689], ["O", "8f", 0.1159, 0.4308, 0.3894], ["O", "8f", 0.1353, 0.051, 0.3984], ["O", "8f", 0.1376, 0.3838, 0.6951], ["O", "8f", 0.1425, 0.1187, 0.7341], ["O", "8f", 0.2499, 0.1159, 0.0043]], "relaxed_in": "r²SCAN", "starting_structure": "a measured one from the Crystallography Open Database"}, "ground_state": {"method": "r²SCAN", "program": "our DFT code", "energy_above_hull_meV_per_atom": 10, "magnetic_order": "none"}, "notes_on_the_results": {"notes": ["VASP then ran HSE06 on two of the defect's structures and on the perfect cell, with the atoms held. Those are the states that were stable in r²SCAN or might become so, and the hybrid hasn't tested any other charge. The valence-band top is the perfect cell's highest level, moved by r²SCAN's step from its k-point to the true top, and the gap of 6.0 eV is HSE06's by our DFT code.", "As the Fermi level rises through the gap, the defect's charge goes from 0 to −1. (0/−1) lies 0.66 eV above the valence-band top and 5.33 eV below the conduction-band bottom. No positive state was found to be stable in the gap (but no starting structure put a second hole into the first one's distortion).", "Counting from the valence-band top, the study from r²SCAN's energies, in the same gap, has (0/−1) at 1.59 eV. That study's energy at a charge of 0 isn't plain r²SCAN's, whose self-interaction tends to spread a carrier. The trapped hole's energy is taken from its orbital, as calculated in the same structure without that carrier.", "At a charge of −1, it has 8 O at 2.65 to 3.18 Å, where Ba had 8 O at 2.63 to 3.08 Å. At a charge of 0, with one unpaired electron and 92% of the atoms' spin on two O, it has 7 O at 2.64 to 3.07 Å, where Ba had 8 O at 2.63 to 3.08 Å (of which 1 O is now 3.24 Å away).", "With self-interaction taken out, the study in r²SCAN traps a hole 1.59 eV from the valence-band top, at a charge of 0. Methods can differ by half an eV or more on such a carrier, even on one structure.", "HSE06 often makes so wide a gap too narrow, by a few tenths of an eV or, in the widest, by over 2 eV, so levels may lie further from one edge or both than is given, and one just inside the true gap may be missed.", "The remaining notes are on the crystal's structure and ground state.", "The crystal lies 10 meV per atom above another structure of this formula, one built by analogy with a form of BaAl₂Si₂O₈, in space group P2_1/c."]}, "run_times": {"this_property": ["Our DFT code, r²SCAN single point (52 atoms, 18 k-points): 15 s on 16 vCPUs (AMD EPYC).", "Our DFT code, HSE06 single point (52 atoms, 8 k-points): 4.4 min on 32 vCPUs (AMD EPYC).", "Our DFT code, r²SCAN single point with band energies (52 atoms, 30 k-points, bands at 4 k-points): 23 s on 16 vCPUs (AMD EPYC).", "Our DFT code, r²SCAN DFPT Γ-point phonons, permittivity and Born charges with their ground state (52 atoms, 18 k-points, further k-points of its own for the field's response): 5.2 min on 16 vCPUs (Intel Xeon).", "pydefect, finite-size charge corrections, 21 runs: 2 to 3 s each on 4 vCPUs, summing to 51 s.", "Its runs, timed or not, include those on the perfect crystal, and the semilocal search for the defect's structures."]}}